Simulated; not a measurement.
{"formula": "Y2SnF8", "space_group": "C2/m", "property": "Bader charges", "method": {"name": "r²SCAN, with Bader's analysis of the density", "program": "our DFT code", "known_error": "In our tests on over 100 crystals, our DFT code's and VASP's mean charges of an element differed by 0.01 e in the median, and by about 0.3 e at most, in perchlorates, where our DFT code's match a calculation with all the electrons."}, "notes": ["A Bader charge is not an oxidation state: in a salt it's usually smaller, and in an alloy it also counts how the atoms share the space.", "Our own script averages the atoms' charges, and gives any maximum of the density on a bond between two like atoms of a non-metal or metalloid to those atoms.", "The values leave out spin–orbit coupling.", "The remaining notes are on the crystal's structure and ground state.", "The gap of a halide in r²SCAN is typically 25 to 35% too narrow, by our tests."], "structure": {"cell": {"a": 14.723, "b": 3.677, "c": 5.62, "beta": 109.8}, "sites": [["Y", "4i", 0.3193, 0, 0.3124], ["Sn", "2a", 0, 0, 0], ["F", "4i", 0.1026, 0, 0.4666], ["F", "4i", 0.1841, 0, 0.9604], ["F", "4i", 0.2867, 0, 0.6729], ["F", "4i", 0.4538, 0, 0.2114]], "relaxed_in": "r²SCAN", "starting_structure": "a calculated one from the Alexandria database"}, "values": {"mean_charges_e": {"Y": 2.42, "Sn": 1.69, "F": -0.82}, "mean_basin_volumes_Å3": {"Y": 11.6, "Sn": 18.6, "F": 12.7}}, "ground_state": {"method": "r²SCAN", "program": "our DFT code", "energy_above_hull_meV_per_atom": 59, "magnetic_order": "none"}, "run_times": {"this_property": ["Our DFT code, r²SCAN single point with Bader charges (11 atoms, 288 k-points): 20 s on 4 vCPUs (AMD EPYC)."]}}